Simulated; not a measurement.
{"formula": "Cs3KTh2Te6", "space_group": "C2/m", "property": "relaxed structure and formation energy", "method": {"name": "r²SCAN+rVV10", "program": "our DFT code"}, "notes": ["A learned potential took the relaxation's first steps, and DFT finished it. No distortion of lower symmetry was looked for, except any that an order of spins or orbitals brings, so the crystal may be unstable against one.", "The values with spin–orbit coupling rest on a further run, with no atom moved. All the others leave it out. In our tests on ThN and ThTe, the coupling raised the formation energy by 0.01 eV per atom in our DFT code, but by 0.06 and 0.03 in VASP.", "The hull is built from a list of measured and predicted phases of these elements, in the same method. Most of those were relaxed by a learned potential and then loosely by DFT, which in a few left the potential's cell as it was.", "In our tests the cohesive energies of Th to Cm missed by up to 1 eV per atom.", "A label such as Cs1 counts that element's sites, in the structure's order.", "The formation energy is relative to bcc Cs, bcc K, fcc Th and trigonal Te.", "Our list of phases has no other structure of this formula, so none was compared.", "Thorium has no stable isotope, so this crystal is radioactive.", "The gap in r²SCAN+rVV10 is typically 20 to 30% too narrow, by our tests.", "With spin–orbit coupling a gap in r²SCAN+rVV10 is usually too narrow, so it needn't be nearer the real one than the gap without."], "structure": {"cell": {"a": 22.329, "b": 4.695, "c": 10.486, "beta": 108.77}, "sites": [["Cs", "2a", 0, 0, 0], ["Cs", "4i", 0.3464, 0, 0.6713], ["K", "2c", 0, 0, 0.5], ["Th", "4i", 0.3344, 0, 0.171], ["Te", "4i", 0.1721, 0, 0.6334], ["Te", "4i", 0.1803, 0, 0.0484], ["Te", "4i", 0.4746, 0, 0.2481]], "relaxed_in": "r²SCAN+rVV10", "before_relaxation": {"source": "a calculated one from the Alexandria database", "space_group": "C2/m", "cell": {"a": 22.559, "b": 4.741, "c": 10.651, "beta": 108.29}, "sites": [["Cs", "2a", 0, 0, 0], ["Cs", "4i", 0.3458, 0, 0.6667], ["K", "2c", 0, 0, 0.5], ["Th", "4i", 0.3338, 0, 0.1684], ["Te", "4i", 0.1732, 0, 0.6399], ["Te", "4i", 0.1811, 0, 0.0468], ["Te", "4i", 0.4732, 0, 0.2457]]}}, "values": {"formation_energy_eV_per_atom": -1.454, "energy_above_hull_meV_per_atom": 13, "cohesive_energy_eV_per_atom": 4.04, "band_gap_eV": 1.47, "gap_is_direct": false, "least_direct_gap_eV": 1.5, "density_g_per_cm3": 5.32, "volume_Å3_per_atom": 43.36, "magnetic_order": "none", "formation_energy_with_spin_orbit_eV_per_atom": -1.451, "band_gap_with_spin_orbit_eV": 1.33, "least_direct_gap_with_spin_orbit_eV": 1.33, "dimensions_of_bonding": 3, "is_polar": false, "nearest_neighbours_Å": {"Th–Te": 2.97, "K–Te": 3.44, "Cs–Te": 3.68}, "neighbours": {"Cs1": "6 Te (4 at 3.68 and 2 at 3.89 Å)", "Cs2": "6 Te at 3.78 to 3.95 Å [CsTe₆ octahedron, angles 71 to 105°]", "K": "6 Te (4 at 3.44 and 2 at 3.64 Å) [KTe₆ octahedron, angles 79 to 101°]", "Th": "6 Te at 2.97 to 3.26 Å [ThTe₆ octahedron, angles 82 to 96°]", "Te1": "2 Th at 3.15 Å (96° apart), 1 K at 3.64 Å and 3 Cs (1 at 3.78 and 2 at 3.88 Å)", "Te2": "3 Th (2 at 3.23 and 1 at 3.26 Å) and 3 Cs (1 at 3.89 and 2 at 3.95 Å)", "Te3": "1 Th at 2.97 Å, 2 K at 3.44 Å and 3 Cs (2 at 3.68 and 1 at 3.81 Å)"}, "lowest_mixture_of_other_formulas": [{"formula": "Cs2ThTe3", "space_group": "C2/m", "share_of_atoms": 0.75, "formation_energy_eV_per_atom": -1.466, "structure_is_from": "Alexandria"}, {"formula": "K2ThTe3", "space_group": "C2/m", "share_of_atoms": 0.25, "formation_energy_eV_per_atom": -1.471, "structure_is_by_analogy": true}], "energy_above_that_mixture_meV_per_atom": 13}, "notes_on_the_results": {"notes": ["Through its 6 Te, Th shares edges with 4 Th. That count leaves out Cs and K.", "No moments survive from a start with parallel spins.", "The band gap is indirect, from Γ to the zone-boundary point k = (1, 0, 0). At their nearest, the two edges' k-points lie 0.30 Å⁻¹ apart. The least direct gap lies at the zone-boundary point k = (1, 0, 0). Here k is in the reciprocal axes of the conventional cell."], "on_the_method": {"known_error": "On compounds with a large volume per atom in our tests, it missed measured formation enthalpies by 0.06 eV per atom and volumes by 1.7% on average. Its competing phases and elements may have used any of our builds. Put on one zero, their energies agreed within 0.13 meV per atom in nine of ten, but about one magnetic run in fifty ended in another state."}}, "run_times": {"relaxation_and_ground_state": ["The learned potential PET-MAD, first guess at the structure, which DFT may not use (12 atoms): 13 s on 4 vCPUs (AMD EPYC).", "Our DFT code, r²SCAN+rVV10 single point, 2 runs (12 atoms): 16 s (15 k-points) and 30 s (20 k-points, spin-polarised) on 4 vCPUs (Intel Xeon).", "Our DFT code, r²SCAN+rVV10 relaxation, 2 runs (12 atoms): 6 s (80 k-points, 2 steps) and 22 s (20 k-points, 8 steps) on 16 vCPUs.", "Our DFT code, r²SCAN+rVV10 single point with band energies, 2 runs (12 atoms, 20 k-points): 12 s (bands at 22 k-points) and 18 s (bands at 61 k-points) on 16 vCPUs (Intel Xeon).", "Our DFT code, r²SCAN+rVV10+SOC single point with band energies, 2 runs (12 atoms, 15 k-points): 18 s (bands at 8 k-points) and 27 s (with a search for the band edges over many further k-points) on 16 vCPUs (Intel Xeon).", "Together these used 31 vCPU-minutes."]}}